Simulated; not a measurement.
{"formula": "V2Mn12P7", "space_group": "P-6", "property": "relaxed structure and formation energy", "method": {"name": "r²SCAN", "program": "dft", "known_error": "On magnetic metals in our tests, it missed measured formation enthalpies by 0.08 eV per atom and volumes by 2% on average. Its competing phases and elements may have used any of our builds. Put on one zero, their energies agreed within 0.13 meV per atom in nine of ten, but about one magnetic run in fifty ended in another state."}, "notes": ["A learned potential took the relaxation's first steps, and DFT finished it. No distortion of lower symmetry was looked for, except any that an order of spins or orbitals brings, so the crystal may be unstable against one.", "The hull is built from a list of measured and predicted phases of these elements, in the same method. Most of those were relaxed by a learned potential and then loosely by DFT, which in a few left the potential's cell as it was.", "In our tests the cohesive energies of 22 transition metals missed by 0.4 eV per atom on average, and a compound carries its elements' errors in proportion.", "The states at the Fermi level are averaged over about 0.1 eV.", "A label such as V1 counts that element's sites, in the structure's order.", "The formation energy is relative to bcc V, antiferromagnetic δ-Mn (lower in r²SCAN than its usual form) and black P (measured enthalpies usually start from red P or else from white P, which lies higher).", "Our list of phases has no other structure of this formula, so none was compared.", "r²SCAN can give a metal moments that are too large, or that the real one lacks, and can choose the wrong order.", "r²SCAN's large moments on Mn made several metals' volumes over 5% too large in our tests."], "structure": {"cell": {"a": 9.23, "c": 3.568}, "sites": [["V", "1a", 0, 0, 0], ["V", "1d", "1/3", "2/3", 0.5], ["Mn", "3j", 0.0968, 0.382, 0], ["Mn", "3j", 0.382, 0.2215, 0], ["Mn", "3k", 0.0597, 0.7683, 0.5], ["Mn", "3k", 0.5377, 0.1094, 0.5], ["P", "1e", "2/3", "1/3", 0], ["P", "3j", 0.0971, 0.6238, 0], ["P", "3k", 0.2407, 0.046, 0.5]], "relaxed_in": "r²SCAN", "before_relaxation": {"source": "a guess, made by putting other elements into a known structure and scaling its cell", "space_group": "P-6", "cell": {"a": 9.031, "c": 3.589}, "sites": [["V", "1a", 0, 0, 0], ["V", "1d", "1/3", "2/3", 0.5], ["Mn", "3j", 0.1008, 0.3981, 0], ["Mn", "3j", 0.3894, 0.213, 0], ["Mn", "3k", 0.0539, 0.772, 0.5], ["Mn", "3k", 0.5378, 0.1063, 0.5], ["P", "1e", "2/3", "1/3", 0], ["P", "3j", 0.0808, 0.6301, 0], ["P", "3k", 0.2567, 0.0438, 0.5]]}}, "values": {"formation_energy_eV_per_atom": -0.533, "energy_above_hull_meV_per_atom": 77, "cohesive_energy_eV_per_atom": 3.95, "band_gap_eV": 0.0, "states_at_fermi_level_per_eV_per_atom": 0.33, "unenhanced_sommerfeld_coefficient_mJ_per_K2_per_mol_of_atoms": 0.77, "density_g_per_cm3": 6.17, "volume_Å3_per_atom": 12.53, "magnetic_order": "ferrimagnetic", "kind_of_order_is_decided_in_this_method": true, "net_moment_μB_per_formula_unit": 4.85, "dimensions_of_bonding": 3, "is_polar": false, "nearest_neighbours_Å": {"Mn–P": 2.23, "V–P": 2.69}, "neighbours": {"V1": "6 P at 2.71 Å and 12 Mn (6 at 3.04, 3 at 3.07 and 3 at 3.17 Å) [VP₆ trigonal prism]", "V2": "6 P at 2.69 Å and 9 Mn (6 at 3.02 and 3 at 3.10 Å) [VP₆ trigonal prism]", "Mn1 and Mn3": "4 P at 2.23 to 2.37 Å, 5 Mn at 2.53 to 2.79 Å and 3 V at 3.02 to 3.17 Å [MnP₄ tetrahedron, angles 97 to 117°]", "Mn2": "4 P (1 at 2.29, 2 at 2.32 and 1 at 2.35 Å), 7 Mn at 2.53 to 2.79 Å and 1 V at 3.07 Å [MnP₄ tetrahedron, angles 98 to 116°]", "Mn4": "5 P (1 at 2.50, 2 at 2.53 and 2 at 2.58 Å) and 9 Mn at 2.70 to 3.11 Å", "P1": "9 Mn (3 at 2.29 and 6 at 2.53 Å) [PMn₉ tricapped trigonal prism]", "P2": "7 Mn at 2.23 to 2.58 Å and 2 V at 2.69 Å", "P3": "7 Mn at 2.25 to 2.50 Å and 2 V at 2.71 Å"}, "shortest_distances_of_other_pairs_Å": {"V–V": 3.57}, "lowest_mixture_of_other_formulas": [{"formula": "Mn2P", "space_group": "Pnma", "share_of_atoms": 0.714, "formation_energy_eV_per_atom": -0.553, "structure_is_by_analogy": true}, {"formula": "VMnP", "space_group": "Pnma", "share_of_atoms": 0.286, "formation_energy_eV_per_atom": -0.753, "structure_is_by_analogy": true}], "energy_above_that_mixture_meV_per_atom": 77}, "notes_on_the_results": {"notes": ["Through its 6 P, each V shares faces with 2 V, edges with 12 Mn, and corners with 18 Mn. Through their 4 P, Mn1 and Mn3 each share edges with 3 V and 5 Mn, and corners with 2 V and 14 Mn (Mn–P–Mn 97 to 141°). Through its 4 P, Mn2 shares edges with 1 V and 7 Mn, and corners with 4 V and 12 Mn (Mn–P–Mn 100 to 141°). Through its 5 P, Mn4 shares edges with 1 V and 11 Mn, and corners with 4 V and 12 Mn (Mn–P–Mn 110 to 138°).", "The Mn₂P in the mixture lies 18 meV per atom below a measured form, which is in space group P-62m (COD 1539073)."]}, "run_times": {"relaxation_and_ground_state": ["The learned potential PET-OMat, first guess at the structure, which DFT may not use (21 atoms): 10 s on 4 vCPUs (AMD EPYC).", "r²SCAN single point (21 atoms, 63 k-points, spin-polarised): 61 s on 4 vCPUs (Intel Xeon).", "r²SCAN single point, 54 runs (spin-polarised): from 9 s (21 atoms, 176 k-points, light settings) to 1.7 min (42 atoms, 96 k-points, light settings) on 16 vCPUs, summing to 28 min.", "r²SCAN relaxation, 4 runs (spin-polarised): from 14 s (21 atoms, 176 k-points, 2 steps) to 9.0 min (42 atoms, 84 k-points, 9 steps) on 16 vCPUs, summing to 11 min.", "r²SCAN single point, 2 runs (21 atoms, 176 k-points, spin-polarised, light settings): 70 s to 4.7 min each on 16 vCPUs (Intel Xeon).", "r²SCAN relaxation, with its SCF unconverged (21 atoms, 176 k-points, spin-polarised): 3.6 min on 16 vCPUs (Intel Xeon).", "r²SCAN relaxation (21 atoms, 176 k-points, spin-polarised, 5 steps): 18 min on 16 vCPUs (Intel Xeon).", "r²SCAN single point with band energies (21 atoms, 504 k-points, bands at 118 k-points, spin-polarised): 2.1 min on 16 vCPUs (Intel Xeon).", "Together these used 19 vCPU-hours."]}}